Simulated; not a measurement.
{"formula": "NiTiO3", "space_group": "R-3", "property": "the optical frequencies, with the atoms that move in each", "method": {"name": "lattice dynamics at Γ, starting from the crystal as relaxed in PBE", "program": "our DFT code", "run_in": "PBE", "as_run": ["Our DFT code calculated the vibrations at Γ by perturbation theory in PBE, for the relaxed crystal, in its magnetic order."], "in_general": "The harmonic frequencies at the zone centre of the primitive cell are calculated in the ground state's own method and magnetic order, for a metal or an insulator. They leave out the longitudinal shift, anharmonicity and the rest of the zone, so they can't show that a crystal is stable. Against 15 or more crystals' measurements, r²SCAN's and HSE06's highest frequency was typically 2 or 3% off, more if soft. Our DFT code gives the force constants, or VASP the forces on displaced atoms, from which our own scripts take them. The scripts impose the crystal's symmetry and the acoustic sum rule, and find the modes."}, "notes": ["Our DFT code calculated the vibrations at Γ by perturbation theory in PBE, for the relaxed crystal, in its magnetic order."], "values": {"lowest_optical_vibration_at_Γ_in_cm⁻¹": 183, "highest_vibration_at_Γ_without_the_longitudinal_shift_in_cm⁻¹": 647}, "structure": {"cell": {"a": 5.057, "c": 13.836}, "sites": [["Ni", "6c", 0, 0, 0.1519], ["Ti", "6c", 0, 0, 0.3576], ["O", "18f", 0.0126, 0.6979, 0.2526]], "relaxed_in": "PBE", "starting_structure": "a measured one from the Crystallography Open Database"}, "notes_on_the_results": {"notes": ["Optical vibrations at Γ in cm⁻¹, each with the element that has the largest share of its kinetic energy: 183 (82% Ni), 212 (×2, 90% Ni), 220 (×2, 48% Ti), 223 (81% Ti), 274 (×2, 94% O), 274 (56% Ni), 287 (×2, 78% O), 309 (×2, 47% O), 340 (58% O), 374 (99% O), 399 (×2, 94% O), 429 (×2, 72% O), 436 (98% O), 449 (76% O), 515 (×2, 86% O), 570 (×2, 85% O), 633 (96% O), 647 (98% O). In a polar crystal these are the transverse frequencies.", "Each element's frequency in cm⁻¹, if one of its atoms moved in every primitive cell, all in step, with the other atoms held, as a root mean square over sites and directions: Ni 213, Ti 315 and O 429. The root mean square of all the frequencies at Γ, with the three acoustic ones as zero, is 373 cm⁻¹."]}, "run_times": {"this_calculation": ["Our DFT code, PBE DFPT Γ-point phonons with their ground state (10 atoms, 6×6×6 k-mesh, spin-polarised): 6.2 min on 16 vCPUs (Intel Xeon)."]}}